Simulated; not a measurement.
{"formula": "C16H24CoN6O12", "space_group": "P-1", "property": "orbital make-up of the electronic states", "method": {"name": "r²SCAN+rVV10, with Löwdin's projections of the states", "program": "our DFT code", "known_error": "In our tests on 61 crystals, our DFT code and VASP agreed within 0.05 eV on a centre and 1 point on a share nine times in ten, but another choice of orbitals often changes a share by 10 to 60% of itself, and typically moves a centre by 0.1 eV, or by 0.3 for an early metal's d and 0.7 for a metal's p."}, "notes": ["Our DFT code projects the states on free atoms' orbitals, made orthogonal by Löwdin's method, and our own script averages over energy, so counts and shares are approximate.", "A shell's centre is the mean energy of the middle 80% of its filled states, over all its element's atoms, and its marks are the means around their 10% and 90% points. Its count includes its share of the bonds, so a formally empty shell has one too.", "Energies are from the valence-band top, and states are counted down to −12 eV. A shell may have gaps between its marks, so its centre is a mean and needn't be a level. Weight in a distant band can pull a mark far out, and the centre too.", "The shares of the highest filled and the lowest empty state are means over any states that are degenerate with them. Those within 0.3 eV can differ, since a flatter band nearby can outweigh that state.", "The rest of the states lies in shells that aren't named, such as most elements' outer s, or in no orbital, as between the atoms. Most metals' empty p shells aren't projected on, so their neighbours' counts and shares take in part of that weight.", "The remaining notes are on the crystal's structure and ground state.", "Without a U, the gap in r²SCAN+rVV10 of a compound with moments on an open d shell can be several times too narrow.", "r²SCAN+rVV10 can choose the wrong magnetic order, or give one to a crystal that really has none."], "caution": "Some of these results are doubtful; see the notes after them.", "structure": {"cell": {"a": 6.742, "b": 8.709, "c": 9.162, "alpha": 86.03, "beta": 76.21, "gamma": 90.68}, "sites": [["N", "2i", 0.1722, 0.0039, 0.1589], ["N", "2i", 0.3233, 0.4585, 0.2161], ["N", "2i", 0.3673, 1, 0.3197], ["H", "2i", 0.019, 0.5228, 0.2692], ["H", "2i", 0.0997, 0.7479, 0.5442], ["H", "2i", 0.103, 0.4408, 0.0921], ["H", "2i", 0.1769, 0.6327, 0.1153], ["H", "2i", 0.2079, 0.1946, 0.7794], ["H", "2i", 0.2449, 0.2497, 0.9349], ["H", "2i", 0.2535, 0.504, 0.4435], ["H", "2i", 0.4032, 0.6499, 0.3194], ["H", "2i", 0.4434, 0.874, 0.1203], ["H", "2i", 0.4169, 0.6661, 0.8218], ["H", "2i", 0.4844, 0.9687, 0.3689], ["H", "2i", 0.484, 0.5261, 0.6384], ["Co", "1a", 0, 0, 0], ["C", "2i", 0.0877, 0.0928, 0.2735], ["C", "2i", 0.1062, 0.8367, 0.7315], ["C", "2i", 0.1449, 0.5166, 0.1702], ["C", "2i", 0.183, 0.1688, 0.5175], ["C", "2i", 0.2088, 0.0916, 0.3761], ["C", "2i", 0.3409, 0.9494, 0.1895], ["C", "2i", 0.3771, 0.5255, 0.3424], ["C", "2i", 0.4494, 0.3632, 0.1343], ["O", "2i", 0.03, 0.254, 0.5515], ["O", "2i", 0.1477, 0.1981, 0.8882], ["O", "2i", 0.181, 0.8595, 0.8398], ["O", "2i", 0.195, 0.7543, 0.6232], ["O", "2i", 0.3104, 0.1458, 0.5958], ["O", "2i", 0.4242, 0.3074, 0.0188]], "relaxed_in": "r²SCAN+rVV10", "starting_structure": "a measured one from the Crystallography Open Database"}, "values": {"filled_shells": {"N 2p": {"electrons_per_atom": 3.3, "centre_eV": -5.92, "lower_mark_eV": -10.4, "upper_mark_eV": -1.9}, "H 1s": {"electrons_per_atom": 0.6, "centre_eV": -6.82, "lower_mark_eV": -10.5, "upper_mark_eV": -3.6}, "Co 3d": {"electrons_per_atom": 7.2, "centre_eV": -1.7, "lower_mark_eV": -5.1, "upper_mark_eV": 0.0}, "C 2p": {"electrons_per_atom": 2.4, "centre_eV": -6.41, "lower_mark_eV": -10.1, "upper_mark_eV": -2.8}, "O 2p": {"electrons_per_atom": 4.7, "centre_eV": -4.73, "lower_mark_eV": -8.9, "upper_mark_eV": -2.0}}, "shares_within_0.3_eV_of_the_valence_band_top_percent": {"Co 3d": 93, "C 2p": 3, "O 2p": 2, "the rest": 1}, "shares_within_0.3_eV_of_the_conduction_band_bottom_percent": {"C 2p": 41, "Co 3d": 23, "O 2p": 23, "N 2p": 10, "the rest": 3}, "shares_of_the_highest_filled_state_percent": {"Co 3d": 90, "C 2p": 5, "O 2p": 3, "N 2p": 1, "the rest": 1}, "shares_of_the_lowest_empty_state_percent": {"C 2p": 53, "O 2p": 30, "N 2p": 12, "H 1s": 1, "the rest": 5}, "other_spins_edge_below_the_valence_band_top_eV": 0.37, "other_spins_edge_above_the_conduction_band_bottom_eV": 0.0, "top_and_bottom_have_opposite_spins": true}, "ground_state": {"method": "r²SCAN+rVV10", "program": "our DFT code", "energy_above_hull_meV_per_atom": 147, "magnetic_order": "ferromagnetic", "kind_of_order_is_decided_in_this_method": false}, "notes_on_the_results": {"notes": ["What a shell has below the lowest energy that is counted, as in the 2s bands of N, O and F, is left out, so its count can be short. That limit may run through a band here, so the marks and centres of N 2p, H 1s and C 2p may depend on it.", "The remaining notes are on the crystal's structure and ground state.", "Its volume ends 9% smaller than in the measured structure from which it began. The calculation leaves out thermal and zero-point expansion.", "The magnetic order is undecided, since the lowest states are too close to rank with confidence."]}, "run_times": {"this_property": ["Our DFT code, r²SCAN+rVV10 single point with density of states (59 atoms, 36 k-points, 441-point k-mesh for the density of states, spin-polarised): 4.6 min on 16 vCPUs (AMD EPYC)."]}}